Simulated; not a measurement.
{"formula": "Sc5Mg2Pd2Ag", "space_group": "P4/mbm", "property": "plasma frequency and Fermi velocity", "method": {"name": "r²SCAN", "program": "The DFT code and BoltzTraP2 26.3.1", "known_error": "In our tests on 28 metals, its plasma frequencies missed the measured ones by 13% in the median and were mostly too high, most of all in the magnets Fe and FeSn, at 1.7 and 2.6 times the measured."}, "notes": ["BoltzTraP2 interpolated the bands from 880 irreducible k-points. The sums over the Fermi surface are at 300 K, without spin–orbit coupling. The plasma frequency is Drude's, unscreened. All electrons are taken to have one mean free path λ, which isn't calculated. Correlations that make electrons heavier are left out."], "values": {"plasma_frequency_eV": 2.75, "rms_fermi_velocity_1e5_m_per_s": 3.23, "resistivity_times_mean_free_path_1e-16_ohm_m2": 23.4, "lowest_plasma_frequency_eV": 2.28, "highest_plasma_frequency_eV": 3.51, "resistivity_times_mean_free_path_along_best_axis_1e-16_ohm_m2": 17.8, "resistivity_times_mean_free_path_along_worst_axis_1e-16_ohm_m2": 27.8}, "structure": {"cell": {"a": 11.257, "c": 3.413}, "sites": [["Sc", "2c", 0, 0.5, 0.5], ["Sc", "8j", 0.0694, 0.1988, 0.5], ["Mg", "4g", 0.1743, 0.6743, 0], ["Pd", "4g", 0.3686, 0.8686, 0], ["Ag", "2a", 0, 0, 0]], "relaxed_in": "r²SCAN", "starting_structure": "a calculated one from the Alexandria database"}, "ground_state": {"method": "r²SCAN", "program": "dft", "energy_above_hull_meV_per_atom": 43, "magnetic_order": "none"}, "notes_on_the_results": {"notes": ["The plasma frequency is 2.28 eV in the ab plane and 3.51 along c, with a root mean square of 2.75. On their own k-mesh, these sums have 0.60 states per eV and atom at the Fermi level.", "The resistivity times λ is 27.8 × 10⁻¹⁶ Ω m² in the ab plane and 17.8 along c, with a harmonic mean of 23.4."]}, "run_times": {"this_property": ["r²SCAN single point with band energies, 9 runs (20 atoms, 108 k-points): from 21 s (bands at 66 k-points) to 1.9 min (bands at 320 k-points) on 16 vCPUs, summing to 8.5 min.", "BoltzTraP2, band interpolation and Boltzmann transport, 5 runs (20 atoms, 14 bands): from 3 s (30 irreducible k-points) to 9 s (880 irreducible k-points) on 4 vCPUs (Intel Xeon), summing to 26 s.", "Together these used 2.3 vCPU-hours."]}}